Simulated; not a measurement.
{"formula": "VF5", "space_group": "Pnma", "property": "orbital make-up of the electronic states", "method": {"name": "r²SCAN+rVV10, with Löwdin's projections of the states", "program": "our DFT code", "known_error": "In our tests on 61 crystals, our DFT code and VASP agreed within 0.05 eV on a centre and 1 point on a share nine times in ten, but another choice of orbitals often changes a share by 10 to 60% of itself, and typically moves a centre by 0.1 eV, or by 0.3 for an early metal's d and 0.7 for a metal's p."}, "notes": ["Our DFT code projects the states on free atoms' orbitals, made orthogonal by Löwdin's method, and our own script averages over energy, so counts and shares are approximate.", "A shell's centre is the mean energy of the middle 80% of its filled states, over all its element's atoms, and its marks are the means around their 10% and 90% points. Its count includes its share of the bonds, so a formally empty shell has one too.", "What a shell has below the lowest energy that is counted, as in the 2s bands of N, O and F, is left out, so its count can be short.", "Energies are from the valence-band top, and states are counted down to −12 eV. A shell may have gaps between its marks, so its centre is a mean and needn't be a level. Weight in a distant band can pull a mark far out, and the centre too.", "The shares of the highest filled and the lowest empty state are means over any states that are degenerate with them. Those within 0.3 eV can differ, since a flatter band nearby can outweigh that state.", "The rest of the states lies in shells that aren't named, such as most elements' outer s, or in no orbital, as between the atoms. Most metals' empty p shells aren't projected on, so their neighbours' counts and shares take in part of that weight.", "The remaining notes are on the crystal's structure and ground state.", "The gap of a halide in r²SCAN+rVV10 is typically 25 to 35% too narrow, by our tests."], "values": {"filled_shells": {"V 3d": {"electrons_per_atom": 2.6, "centre_eV": -3.38, "lower_mark_eV": -4.3, "upper_mark_eV": -2.4}, "F 2p": {"electrons_per_atom": 5.4, "centre_eV": -1.8, "lower_mark_eV": -3.7, "upper_mark_eV": -0.3}}, "shares_within_0.3_eV_of_the_valence_band_top_percent": {"F 2p": 99, "V 3d": 1}, "shares_within_0.3_eV_of_the_conduction_band_bottom_percent": {"V 3d": 76, "F 2p": 23, "the rest": 2}, "shares_of_the_highest_filled_state_percent": {"F 2p": 99, "V 3d": 1}, "shares_of_the_lowest_empty_state_percent": {"V 3d": 78, "F 2p": 21, "the rest": 2}}, "structure": {"cell": {"a": 7.327, "b": 5.378, "c": 15.786}, "sites": [["V", "4c", 0.045, 0.25, 0.1419], ["V", "4c", 0.1016, 0.25, 0.6206], ["F", "4c", 0.0152, 0.25, 0.7223], ["F", "4c", 0.0244, 0.25, 0.2509], ["F", "4c", 0.1507, 0.25, 0.0439], ["F", "4c", 0.2578, 0.25, 0.538], ["F", "8d", 0.0307, 0.5141, 0.4167], ["F", "8d", 0.1035, 0.5144, 0.8777], ["F", "8d", 0.233, 0.5007, 0.1686]], "relaxed_in": "r²SCAN+rVV10", "starting_structure": "a measured one from the Crystallography Open Database"}, "ground_state": {"method": "r²SCAN+rVV10", "program": "our DFT code", "energy_above_hull_meV_per_atom": 0, "magnetic_order": "none"}, "notes_on_the_results": {"notes": ["The remaining notes are on the crystal's structure and ground state.", "Its volume ends 9% smaller than in the measured structure from which it began. The calculation leaves out thermal and zero-point expansion."]}, "run_times": {"this_property": ["Our DFT code, r²SCAN+rVV10 single point with density of states (48 atoms, 60 k-points, 352-point k-mesh for the density of states): 2.4 min on 16 vCPUs (AMD EPYC)."]}}